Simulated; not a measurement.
{"formula": "C10H10AgN3O5", "space_group": "P-1", "property": "spin–orbit splittings at the band edges", "method": {"name": "r²SCAN with spin–orbit coupling", "program": "dft", "known_error": "In our tests on 11 semiconductors with no atom heavier than tellurium, r²SCAN's split-off energies were typically 5% under the measured ones (in Carrier and Wei, arXiv:cond-mat/0403409), while its gaps are usually too narrow, and its spin splittings have had only one test against measurement (Sakano et al., arXiv:1205.3005)."}, "notes": ["The bands, and so the gap, were made self-consistent with spin–orbit coupling, with no atom moved.", "The crystal has an inversion, which with time reversal keeps every level twofold, so no band's spins are split.", "Coordinates of k are in the reciprocal axes of the conventional cell.", "The remaining notes are on the crystal's structure and ground state.", "r²SCAN+rVV10 puts Cu's and Ag's filled d levels too high, so such a compound's gap is typically 0.6 to 1.1 eV too narrow, and can close."], "values": {"r²SCAN_gap_without_the_coupling_eV": 2.9, "r²SCAN_gap_with_the_coupling_eV": 2.88, "valence_top_at": "zone-boundary point k = (0, 0, 0.5)", "conduction_bottom_at": "zone-boundary point k = (0, 0.5, 0.5)", "valence_spin_splitting_meV": 0, "valence_spin_splitting_coefficient_α_eV_Å": 0, "conduction_spin_splitting_meV": 0, "conduction_spin_splitting_coefficient_α_eV_Å": 0}, "structure": {"cell": {"a": 8.049, "b": 8.308, "c": 10.4, "alpha": 70.72, "beta": 75.84, "gamma": 59.77}, "sites": [["Ag", "2i", 0.1179, 0.4202, 0.2988], ["C", "2i", 0.0177, 0.7463, 0.0314], ["C", "2i", 0.0859, 0.1303, 0.0802], ["C", "2i", 0.1936, 0.3854, 0.889], ["C", "2i", 0.204, 0.0257, 0.487], ["C", "2i", 0.2485, 0.136, 0.0967], ["C", "2i", 0.2572, 0.8715, 0.6023], ["C", "2i", 0.2737, 0.2023, 0.5776], ["C", "2i", 0.3052, 0.2649, 0.9987], ["C", "2i", 0.3184, 0.8885, 0.7094], ["C", "2i", 0.3252, 0.0562, 0.6963], ["O", "2i", 0.2122, 0.6323, 0.3979], ["O", "2i", 0.2499, 0.709, 0.6153], ["O", "2i", 0.3788, 0.5638, 0.208], ["O", "2i", 0.4343, 0.7231, 0.3071], ["O", "2i", 0.4614, 0.2729, 0.0136], ["N", "2i", 0.036, 0.3795, 0.875], ["N", "2i", 0.214, 0.1864, 0.475], ["N", "2i", 0.3439, 0.6407, 0.3044], ["H", "2i", 0.0382, 0.0308, 0.154], ["H", "2i", 0.1465, 0.7446, 0.0476], ["H", "2i", 0.1543, 0.0183, 0.4023], ["H", "2i", 0.2326, 0.4882, 0.811], ["H", "2i", 0.2294, 0.7002, 0.528], ["H", "2i", 0.2818, 0.3336, 0.5626], ["H", "2i", 0.3333, 0.0395, 0.182], ["H", "2i", 0.3631, 0.7702, 0.7994], ["H", "2i", 0.3712, 0.0742, 0.7777], ["H", "2i", 0.5031, 0.3467, 0.9277]], "relaxed_in": "r²SCAN+rVV10", "starting_structure": "a measured one from the Crystallography Open Database"}, "ground_state": {"method": "r²SCAN+rVV10", "program": "dft", "energy_above_hull_meV_per_atom": 372, "magnetic_order": "none"}, "notes_on_the_results": {"notes": ["Without the coupling, neither edge is a threefold level that lies clear of the other bands, so no split-off energy is given."]}, "run_times": {"this_property": ["r²SCAN single point, 2 runs (58 atoms): 12 s (18 k-points) and 57 s (80 k-points) on 16 vCPUs (Intel Xeon).", "r²SCAN single point with band energies, 3 runs (58 atoms, 18 k-points): from 19 s (bands at 15 k-points) to 57 s (bands at 96 k-points) on 16 vCPUs (Intel Xeon), summing to 96 s.", "r²SCAN+SOC single point with band energies (58 atoms, 18 k-points, with a search for the band edges over many further k-points): 50 s on 16 vCPUs (Intel Xeon).", "Together these used 57 vCPU-minutes."]}}